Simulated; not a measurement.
{"formula": "Hf2Co3Si5", "space_group": "Cmc2_1", "property": "Bader charges", "method": {"name": "r²SCAN, with Bader's analysis of the density", "program": "our DFT code", "known_error": "In our tests on over 100 crystals, our DFT code's and VASP's mean charges of an element differed by 0.01 e in the median, and by about 0.3 e at most, in perchlorates, where our DFT code's match a calculation with all the electrons."}, "notes": ["Sites are numbered by element in the order of the structure's list, and are given only where an element's atoms differ by 0.05 e or more.", "A Bader charge is not an oxidation state: in a salt it's usually smaller, and in an alloy it also counts how the atoms share the space.", "Our own script averages the atoms' charges, and gives any maximum of the density on a bond between two like atoms of a non-metal or metalloid to those atoms.", "Electrons between the atoms, as in an electride, count as an atom's unless the density has a maximum there.", "The values leave out spin–orbit coupling.", "The remaining notes are on the crystal's structure and ground state.", "r²SCAN puts the magnetic metals Cr, Fe and Co too low in energy beside many of their compounds, so one that has been made can seem unstable, most of all where that element is among its competing phases."], "structure": {"cell": {"a": 3.812, "b": 22.441, "c": 6.236}, "sites": [["Hf", "4a", 0, 0.0238, 0], ["Hf", "4a", 0, 0.3259, 0.011], ["Co", "4a", 0, 0.1072, 0.2649], ["Co", "4a", 0, 0.2766, 0.4773], ["Co", "4a", 0, 0.4469, 0.2271], ["Si", "4a", 0, 0.0954, 0.6288], ["Si", "4a", 0, 0.2048, 0.1896], ["Si", "4a", 0, 0.2163, 0.7806], ["Si", "4a", 0, 0.3795, 0.5236], ["Si", "4a", 0, 0.4484, 0.8447]], "relaxed_in": "r²SCAN", "starting_structure": "a calculated one from the Alexandria database"}, "values": {"mean_charges_e": {"Hf": 1.65, "Co": -1.09, "Si": -0.01}, "charges_of_unlike_sites_e": {"Co1": -1.11, "Co2": -1.05, "Co3": -1.12, "Si1": -0.08, "Si2": 0.19, "Si3": -0.1, "Si4": 0.2, "Si5": -0.24}, "mean_basin_volumes_Å3": {"Hf": 12.5, "Co": 13.5, "Si": 13.5}}, "ground_state": {"method": "r²SCAN", "program": "our DFT code", "energy_above_hull_meV_per_atom": 47, "magnetic_order": "none"}, "run_times": {"this_property": ["Our DFT code, r²SCAN single point with Bader charges (20 atoms, 360 k-points): 55 s on 16 vCPUs (AMD EPYC)."]}}